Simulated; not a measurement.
{"formula": "BiCuNiS3", "space_group": "P2_12_12_1", "property": "spin–orbit splittings at the band edges", "method": {"name": "r²SCAN with spin–orbit coupling", "program": "dft", "known_error": "In our tests on 11 semiconductors with no atom heavier than tellurium, r²SCAN's split-off energies were typically 5% under the measured ones (in Carrier and Wei, arXiv:cond-mat/0403409), while its gaps are usually too narrow, and its spin splittings have had only one test against measurement (Sakano et al., arXiv:1205.3005)."}, "notes": ["The bands, and so the gap, were made self-consistent with spin–orbit coupling, with no atom moved.", "Coordinates of k are in the reciprocal axes of the conventional cell.", "The remaining notes are on the crystal's structure and ground state.", "r²SCAN puts Cu's and Ag's filled d levels too high, so such a compound's gap is typically 0.6 to 1.1 eV too narrow, and can close."], "caution": "Some of these results are doubtful; see the notes after them.", "structure": {"cell": {"a": 4.906, "b": 7.554, "c": 12.365}, "sites": [["Bi", "4a", 0.0765, 0.1217, 0.1333], ["Cu", "4a", 0.0185, 0.1205, 0.4371], ["Ni", "4a", 0.0046, 0.6302, 0.7494], ["S", "4a", 0.2147, 0.3791, 0.7035], ["S", "4a", 0.222, 0.6348, 0.9069], ["S", "4a", 0.2236, 0.1242, 0.9067]], "relaxed_in": "r²SCAN", "starting_structure": "a calculated one from the Open Quantum Materials Database"}, "values": {"r²SCAN_gap_without_the_coupling_eV": 0.45, "r²SCAN_gap_with_the_coupling_eV": 0.4, "valence_top_at": "near k = (0.04, 0, 0)", "conduction_bottom_at": "near k = (0.35, 0, 0)", "valence_spin_splitting_meV": 7, "valence_spin_splitting_coefficient_α_eV_Å": 0.16, "conduction_spin_splitting_meV": 43}, "ground_state": {"method": "r²SCAN", "program": "dft", "energy_above_hull_meV_per_atom": 0, "magnetic_order": "none"}, "notes_on_the_results": {"notes": ["r²SCAN's gap with the coupling, 0.40 eV, is well under HSE06's with spin–orbit coupling, 1.22, which can make the spin splittings many times too large.", "Without the coupling, neither edge is a threefold level that lies clear of the other bands, so no split-off energy is given.", "Spins at the valence edge: the band's two branches lie 7.4 meV apart. The edge lies 0.053 Å⁻¹ from Γ, where time reversal makes them meet, and under 1 meV higher than the band there. Near Γ they part by 2αk, with a linear coefficient α of 0.16 eV Å along [0 1 0], 0.08 along [1 0 0], and next to nothing at right angles to both. The edge's offset is partly in a direction with less splitting, and parts the levels only as 0.027 Å⁻¹ would at the largest α. The spins point towards the point or away from it, in a radial pattern, one way where k lies along [0 1 0] and the other way where it lies across that. Their component along any one axis makes up at most 75% of their squared length, with each direction of k weighted by its splitting squared. Rashba's pattern makes up 0% of the spins' squared length, with the same weights.", "Spins at the conduction edge: the band's two branches lie 43 meV apart. The edge lies 0.187 Å⁻¹ from the zone-boundary point k = (0.5, 0, 0), where time reversal makes them meet, and 174 meV lower than the band there. That is more than the splitting, so the edge has been moved by something else, and no linear coefficient describes it. Close to that point the band's branches part by 2αk, with α of 1.56 eV Å along [1 0 0] and next to nothing across it, which doesn't count as the edge's.", "The remaining notes are on the crystal's structure and ground state.", "The ground state's band edges weren't searched for again with spin–orbit coupling, so its gap with that may be too wide."]}, "run_times": {"this_property": ["r²SCAN+SOC single point with band energies (24 atoms, 36 k-points, with a search for the band edges over many further k-points): 2.9 min on 16 vCPUs (AMD EPYC)."]}}